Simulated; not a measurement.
{"formula": "SrPbGeS4", "space_group": "P2_1/m", "property": "electric field gradients and quadrupole couplings", "method": {"name": "r²SCAN+rVV10", "program": "dft", "known_error": "In our tests on 74 crystals, 83 quadrupole couplings of various elements lay typically 10% from the measured ones, and within 25% four times in five, though small ones can be far off."}, "notes": ["The gradients are for atoms at rest. Vzz is the tensor's principal value of largest size. A coupling is the size of eQVzz/h, for the isotope's tabulated quadrupole moment Q (Stone, IAEA, INDC(NDS)-0833, 2021). A site's number counts its element's sites in the structure's order.", "Spin–orbit coupling is left out, which can move the gradients at and beside Pb. In our tests it moved some heavy elements' by next to nothing, and Bi's in Bi₂Se₃ by over half.", "We haven't compared a gradient at Pb with measurement, so the known error doesn't cover it.", "The remaining notes are on the crystal's structure and ground state.", "The gap in r²SCAN+rVV10 is typically 20 to 30% too narrow, by our tests.", "With spin–orbit coupling a gap in r²SCAN+rVV10 is usually too narrow, so it needn't be nearer the real one than the gap without."], "structure": {"cell": {"a": 6.741, "b": 6.606, "c": 8.149, "beta": 108.02}, "sites": [["Sr", "2e", 0.2309, 0.25, 0.0571], ["Pb", "2e", 0.2468, 0.25, 0.564], ["Ge", "2e", 0.7703, 0.25, 0.2032], ["S", "2e", 0.5834, 0.25, 0.38], ["S", "2e", 0.605, 0.25, 0.9242], ["S", "4f", 0.0039, 0.0049, 0.7354]], "relaxed_in": "r²SCAN+rVV10", "starting_structure": "a calculated one from the Alexandria database"}, "values": {"sites": {"Sr": {"Vzz_1e21_V_per_m2": -4.06, "asymmetry": 0.6, "isotope": "87Sr", "quadrupole_coupling_size_MHz": 29.9, "highest_NQR_line_MHz": 4.84}, "Pb": {"Vzz_1e21_V_per_m2": -6.47, "asymmetry": 0.78}, "Ge": {"Vzz_1e21_V_per_m2": 2.29, "asymmetry": 0.46, "isotope": "73Ge", "quadrupole_coupling_size_MHz": 10.9, "highest_NQR_line_MHz": 1.78}, "S1": {"Vzz_1e21_V_per_m2": 15.3, "asymmetry": 0.24, "Vzz_axis": "towards a neighbouring Ge", "isotope": "33S", "quadrupole_coupling_size_MHz": 25.7, "highest_NQR_line_MHz": 13.0}, "S2": {"Vzz_1e21_V_per_m2": 15.3, "asymmetry": 0.04, "Vzz_axis": "towards a neighbouring Ge", "isotope": "33S", "quadrupole_coupling_size_MHz": 25.7, "highest_NQR_line_MHz": 12.9}, "S3": {"Vzz_1e21_V_per_m2": 9.68, "asymmetry": 0.12, "Vzz_axis": "towards a neighbouring Ge", "isotope": "33S", "quadrupole_coupling_size_MHz": 16.2, "highest_NQR_line_MHz": 8.14}}}, "ground_state": {"method": "r²SCAN+rVV10", "program": "dft", "energy_above_hull_meV_per_atom": 20, "magnetic_order": "none"}, "notes_on_the_results": {"notes": ["By Löwdin's projections, S1's p orbital along the axis of Vzz holds 1.29 electrons, and the two across it 1.71 each on average; S2's p orbital along the axis of Vzz holds 1.29 electrons, and the two across it 1.71 each on average; S3's p orbital along the axis of Vzz holds 1.35 electrons, and the two across it 1.63 each on average. These counts move charge from anions to cations, so they compare only between sites with like neighbours, and to about 0.03 electron. In our tests such counts followed large changes of a gradient, but not always those of about 10%."]}, "run_times": {"this_property": ["r²SCAN+rVV10 single point with electric field gradients (14 atoms, 120 k-points): 23 s on 16 vCPUs (Intel Xeon).", "r²SCAN+rVV10 single point (14 atoms, 120 k-points): 15 s on 16 vCPUs (Intel Xeon).", "Together these used 10 vCPU-minutes."]}}